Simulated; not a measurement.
{"formula": "Tl3NpTe4", "space_group": "Cmmm", "property": "band gap", "method": {"name": "HSE06, without phonons or spin–orbit coupling", "program": "dft", "known_error": "In our tests HSE06 left no gap in two magnets that are measured to have one of about 1 eV or more."}, "notes": ["The calculation keeps the crystal's symmetry, so it could miss a gap that needs orbitals or charges to order, or atoms to pair.", "The remaining notes are on the crystal's structure and ground state.", "A partly filled 5f shell has several states in r²SCAN, and a calculation can end in one that is up to 0.1 eV per atom above the lowest, with another gap and another ranking of the magnetic orders. In our tests, r²SCAN's volumes for metals with moments on uranium, plutonium or americium ran from 6% too small to 15% too large.", "The ground state's moments on neptunium are the spins alone, without the orbital moments that spin–orbit coupling brings. The real moments on neptunium, and their order, may be quite different, and in many such metals they vanish.", "DFT can miss strong correlation in the 5f bands of neptunium, so the real states at the Fermi level may be quite different.", "r²SCAN+rVV10 can give a metal moments that are too large, or that the real one lacks, and can choose the wrong order."], "caution": "Some of these results are doubtful; see the notes after them.", "values": {"band_gap_eV": 0.0}, "structure": {"cell": {"a": 9.315, "b": 13.335, "c": 4.423}, "sites": [["Tl", "2a", 0, 0, 0], ["Tl", "4f", 0.25, 0.25, 0.5], ["Np", "2b", 0.5, 0, 0], ["Te", "4h", 0.2692, 0, 0.5], ["Te", "4i", 0, 0.2632, 0]], "relaxed_in": "r²SCAN+rVV10", "starting_structure": "a calculated one from the Alexandria database"}, "ground_state": {"method": "r²SCAN+rVV10", "program": "dft", "energy_above_hull_meV_per_atom": 73, "band_gap_eV": 0.0, "band_gap_with_spin_orbit_eV": 0.0, "magnetic_order": "antiferromagnetic"}, "notes_on_the_results": {"notes": ["HSE06's state is the lower of two that were found with the d or f orbitals filled differently, by 2 meV per atom.", "The remaining notes are on the crystal's structure and ground state.", "In its magnetic order, a distortion strains the crystal by up to 0.5% and shifts atoms by up to 0.02 Å, which is averaged out in the structure that is given."]}, "run_times": {"this_property": ["HSE06 single point with band energies, 2 runs (16 atoms, 30 k-points, bands at 13 k-points, spin-polarised): 21 to 24 min each on 32 vCPUs.", "PBEsol+U single point, 3 runs (16 atoms, 6 k-points, spin-polarised): 11 to 39 s each on 4 vCPUs (AMD EPYC), summing to 84 s.", "PBEsol+U search for the lowest filling of the orbitals (16 atoms, 6 k-points, spin-polarised, light settings): 30 s on 4 vCPUs (AMD EPYC).", "Together these used 24 vCPU-hours."]}}